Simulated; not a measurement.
{"formula": "ScRhGa2", "space_group": "Cmcm", "property": "relaxed structure and formation energy", "method": {"name": "r²SCAN", "program": "dft", "known_error": "On alloys and other crystals with few anions or none in our tests, it missed measured formation enthalpies by 0.05 eV per atom and volumes by 1.5% on average. Its competing phases and elements may have used any of our builds. Put on one zero, their energies agreed within 0.13 meV per atom in nine of ten, but about one magnetic run in fifty ended in another state."}, "notes": ["A learned potential took the relaxation's first steps, and DFT finished it. No distortion of lower symmetry was looked for, except any that an order of spins or orbitals brings, so the crystal may be unstable against one.", "The hull is built from a list of measured and predicted phases of these elements, in the same method. Most of those were relaxed by a learned potential and then loosely by DFT, which in a few left the potential's cell as it was.", "In our tests the cohesive energies of 22 transition metals missed by 0.4 eV per atom on average, and a compound carries its elements' errors in proportion.", "The states at the Fermi level are averaged over about 0.1 eV.", "The formation energy is relative to hcp Sc (ferromagnetic in r²SCAN, unlike the real metal; the moments lower that metal by about 40 meV per Sc atom), fcc Rh and α-Ga."], "values": {"formation_energy_eV_per_atom": -0.813, "energy_above_hull_meV_per_atom": 25, "cohesive_energy_eV_per_atom": 4.6, "band_gap_eV": 0.0, "states_at_fermi_level_per_eV_per_atom": 0.57, "unenhanced_sommerfeld_coefficient_mJ_per_K2_per_mol_of_atoms": 1.35, "density_g_per_cm3": 7.22, "volume_Å3_per_atom": 16.51, "magnetic_order": "none", "dimensions_of_bonding": 3, "is_polar": false, "nearest_neighbours_Å": {"Rh–Ga": 2.53, "Sc–Rh": 2.72}, "neighbours": {"Sc": "3 Rh (1 at 2.72 and 2 at 2.97 Å), 10 Ga (4 at 2.92, 2 at 3.05 and 4 at 3.21 Å) and 2 Sc at 3.61 Å [2 more Rh at 3.46 Å]", "Rh": "6 Ga (2 at 2.53 and 4 at 2.56 Å) and 3 Sc (1 at 2.72 and 2 at 2.97 Å)", "Ga": "3 Rh (1 at 2.53 and 2 at 2.56 Å), 2 Ga at 2.59 and 2.64 Å and 5 Sc (2 at 2.92, 1 at 3.05 and 2 at 3.21 Å) [2 more Ga at 3.16 Å]"}, "shortest_distances_of_other_pairs_Å": {"Rh–Rh": 3.99}, "lowest_mixture_of_other_formulas": [{"formula": "Sc3RhGa5", "space_group": "P-62m", "share_of_atoms": 0.409, "formation_energy_eV_per_atom": -0.812, "structure_is_by_analogy": true}, {"formula": "Sc2Rh3Ga9", "space_group": "C2/c", "share_of_atoms": 0.318, "formation_energy_eV_per_atom": -0.7, "structure_is_from": "Alexandria"}, {"formula": "ScRh2Ga", "space_group": "Fm-3m", "share_of_atoms": 0.273, "formation_energy_eV_per_atom": -1.038, "structure_is_from": "the Materials Project"}], "energy_above_that_mixture_meV_per_atom": 25}, "structure": {"cell": {"a": 4.211, "b": 9.624, "c": 6.518}, "sites": [["Sc", "4c", 0, 0.0808, 0.25], ["Rh", "4c", 0, 0.7981, 0.25], ["Ga", "8f", 0, 0.3674, 0.051]], "relaxed_in": "r²SCAN", "before_relaxation": {"source": "a guess, made by putting other elements into a structure that a learned potential had relaxed, and scaling its cell", "space_group": "Cmcm", "cell": {"a": 4.223, "b": 9.732, "c": 6.586}, "sites": [["Sc", "4c", 0, 0.0843, 0.25], ["Rh", "4c", 0, 0.7982, 0.25], ["Ga", "8f", 0, 0.3662, 0.0509]]}}, "notes_on_the_results": {"notes": ["Another structure of this formula, one from OQMD in space group P2_1/m, is level with the crystal, and has nearly the same volume.", "No lower state came from starting with parallel or opposed spins."]}, "run_times": {"relaxation_and_ground_state": ["The learned potential PET-MAD, first guess at the structure, which DFT may not use (8 atoms): 11 s on 4 vCPUs (Intel Xeon).", "r²SCAN single point, 8 runs (8 atoms): from 8 s (72 k-points, spin-polarised) to 39 s (240 k-points, spin-polarised, light settings) on 4 vCPUs, summing to 2.6 min.", "r²SCAN single point, 4 runs (16 atoms, spin-polarised, light settings): from 9 s (120 k-points) to 33 s (144 k-points) on 16 vCPUs, summing to 69 s.", "r²SCAN relaxation (8 atoms, 288 k-points, 6 steps): 10 s on 16 vCPUs (AMD EPYC).", "r²SCAN single point with band energies (8 atoms, 320 k-points, bands at 286 k-points): 10 s on 16 vCPUs (AMD EPYC).", "Together these used 35 vCPU-minutes."]}}